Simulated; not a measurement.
{"formula": "RbHg2MnCl8", "space_group": "P-1", "property": "relaxed structure and formation energy", "method": {"name": "r²SCAN+U+rVV10 (U = 1.7 eV on Mn)", "program": "dft", "known_error": "On oxides and halides with a U in our tests, it missed measured formation enthalpies by 0.03 eV per atom and volumes by 2% on average. Its competing phases and elements may have used any of our builds. Put on one zero, their energies agreed within 0.13 meV per atom in nine of ten, but about one magnetic run in fifty ended in another state."}, "notes": ["A learned potential took the relaxation's first steps, and DFT finished it. No distortion of lower symmetry was looked for, except any that an order of spins or orbitals brings, so the crystal may be unstable against one.", "The values with spin–orbit coupling rest on a further run, with no atom moved and the spins started along c. All the others leave it out.", "The hull is built from a list of measured and predicted phases of these elements, in the same method. Most of those were relaxed by a learned potential and then loosely by DFT, which in a few left the potential's cell as it was.", "The energies of the metals with a U, and of O₂, F₂ and Cl₂, each have a shift that is fitted to measured formation enthalpies.", "A label such as Cl1 counts that element's sites, in the structure's order.", "The formation energy is relative to bcc Rb, solid Hg, Mn's fitted energy and Cl₂'s fitted energy.", "Our list of phases has no other structure of this formula, so none was compared.", "Its gap is called direct or indirect in the zone of the magnetic cell, which is twice as large as the crystal's primitive cell and folds its bands.", "In our tests on five chlorides and bromides, the gap in r²SCAN with a U was up to 1.5 eV too narrow.", "r²SCAN+U+rVV10 can choose the wrong magnetic order, or give one to a crystal that really has none."], "caution": "Some of these results are doubtful; see the notes after them.", "values": {"formation_energy_eV_per_atom": -1.172, "energy_above_hull_meV_per_atom": 45, "band_gap_eV": 1.14, "gap_is_direct": false, "least_direct_gap_eV": 1.23, "density_g_per_cm3": 4.4, "volume_Å3_per_atom": 25.96, "magnetic_order": "antiferromagnetic", "kind_of_order_is_decided_in_this_method": false, "net_moment_μB_per_formula_unit": 0.0, "formation_energy_with_spin_orbit_eV_per_atom": -1.168, "band_gap_with_spin_orbit_eV": 1.13, "dimensions_of_bonding": 3, "is_polar": false, "nearest_neighbours_Å": {"Mn–Cl": 2.26, "Hg–Cl": 2.49, "Rb–Cl": 3.34}, "neighbours": {"Rb": "12 Cl at 3.34 to 3.93 Å", "Hg": "5 Cl (3 at 2.49 to 2.50 and 2 at 2.82 to 3.05 Å)", "Mn": "6 Cl (2 at 2.26, 2 at 2.35 and 2 at 2.62 Å) [MnCl₆ octahedron, uneven bonds]", "Cl1": "1 Hg at 2.49 Å, 1 Mn at 2.62 Å (Hg–Cl–Mn 107°) and 2 Rb at 3.52 and 3.70 Å", "Cl2": "1 Mn at 2.35 Å, 1 Hg at 2.50 Å (Mn–Cl–Hg 101°) and 1 Rb at 3.39 Å", "Cl3": "1 Mn at 2.26 Å, 1 Hg at 3.05 Å (Mn–Cl–Hg 88°) and 1 Rb at 3.93 Å", "Cl4": "2 Hg at 2.49 and 2.82 Å (95° apart) and 2 Rb at 3.34 and 3.77 Å"}, "shortest_distances_of_other_pairs_Å": {"Hg–Mn": 3.73, "Hg–Hg": 3.92}, "lowest_mixture_of_other_formulas": [{"formula": "HgCl2", "space_group": "Pnma", "share_of_atoms": 0.5, "formation_energy_eV_per_atom": -0.77, "structure_is_from": "the Materials Project"}, {"formula": "Rb2MnCl6", "space_group": "Fm-3m", "share_of_atoms": 0.375, "formation_energy_eV_per_atom": -1.671, "structure_is_from": "the Materials Project"}, {"formula": "MnCl2", "space_group": "R-3m", "share_of_atoms": 0.125, "formation_energy_eV_per_atom": -1.635, "structure_is_from": "the Materials Project"}], "energy_above_that_mixture_meV_per_atom": 45}, "structure": {"cell": {"a": 6.342, "b": 6.227, "c": 8.505, "alpha": 71.75, "beta": 80.28, "gamma": 79.7}, "sites": [["Rb", "1a", 0, 0, 0], ["Hg", "2i", 0.4715, 0.5209, 0.7698], ["Mn", "1g", 0, 0.5, 0.5], ["Cl", "2i", 0.0723, 0.5668, 0.7748], ["Cl", "2i", 0.2518, 0.7469, 0.3468], ["Cl", "2i", 0.2637, 0.198, 0.5342], ["Cl", "2i", 0.5165, 0.7999, 0.9124]], "relaxed_in": "r²SCAN+U+rVV10 (U = 1.7 eV on Mn)", "before_relaxation": {"source": "a calculated one from the Alexandria database", "space_group": "P-1", "cell": {"a": 6.491, "b": 7.228, "c": 9.195, "alpha": 67.15, "beta": 78.99, "gamma": 84.39}, "sites": [["Rb", "1a", 0, 0, 0], ["Hg", "2i", 0.4952, 0.5084, 0.7882], ["Mn", "1g", 0, 0.5, 0.5], ["Cl", "2i", 0.1184, 0.4783, 0.7692], ["Cl", "2i", 0.2096, 0.7611, 0.3514], ["Cl", "2i", 0.2674, 0.2723, 0.462], ["Cl", "2i", 0.472, 0.7724, 0.9411]]}}, "notes_on_the_results": {"notes": ["The lowest orders that were compared lie within 1 meV per magnetic atom of each other, so in this method the crystal would order only below about 10 K, if at all, unless other pairs of spins couple more strongly.", "The crystal's relaxation moved far from the starting structure.", "Through its 5 Cl, Hg shares edges with 1 Hg and 1 Mn, and a corner with 1 Mn. Through its 6 Cl, Mn shares edges with 2 Hg, and corners with 2 Hg. That count leaves out Rb.", "The magnetic order is undecided, since the lowest states are too close to rank with confidence.", "The gap depends on the order: in r²SCAN+U+rVV10 and on the same k-points, another state, with a net moment of 4.0 μB per formula unit, has a gap that is 0.27 eV narrower.", "Occupations of the d shells' natural orbitals, out of 1 for each spin, with U = 1.7 eV on Mn: Mn, majority 1.00 × 2, 0.99 × 2, 0.61 and minority 0.26, 0.14, 0.07, 0.06, 0.04.", "The electrons with a U may settle in several states, and this is the lowest that a search found in this cell."]}, "run_times": {"relaxation_and_ground_state": ["The learned potential PET-OMat, first guess at the structure, which DFT may not use (12 atoms): 13 s on 4 vCPUs (AMD EPYC).", "r²SCAN+U+rVV10 single point, 26 runs (spin-polarised): from 6 s (24 atoms, 12 k-points, light settings) to 53 s (24 atoms, 72 k-points) on 16 vCPUs, summing to 9.1 min.", "r²SCAN+U+rVV10 search for the lowest filling of the orbitals (12 atoms, 8 k-points, spin-polarised, light settings): 36 s on 4 vCPUs (Intel Xeon).", "r²SCAN+U+rVV10 search for the lowest filling of the orbitals (24 atoms, 6 k-points, spin-polarised, light settings): 13 s on 16 vCPUs (Intel Xeon).", "r²SCAN+U+rVV10 relaxation, 2 runs (12 atoms, spin-polarised): 15 s (72 k-points, 2 steps) and 33 s (30 k-points, 16 steps) on 16 vCPUs.", "r²SCAN+U+rVV10 single point with band energies, 4 runs (24 atoms, spin-polarised): from 17 s (12 k-points, bands at 15 k-points) to 2.1 min (72 k-points, bands at 82 k-points) on 16 vCPUs (Intel Xeon), summing to 4.2 min.", "r²SCAN+U+rVV10+SOC single point with band energies (24 atoms, 12 k-points, bands at 15 k-points): 1.7 min on 16 vCPUs (Intel Xeon).", "Together these used 4.3 vCPU-hours."]}}